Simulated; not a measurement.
{"formula": "La4AsPTe2", "space_group": "P2/m", "property": "electric field gradients and quadrupole couplings", "method": {"name": "r²SCAN+rVV10", "program": "dft", "known_error": "In our tests on 74 crystals, 83 quadrupole couplings of various elements lay typically 10% from the measured ones, and within 25% four times in five, though small ones can be far off."}, "notes": ["The gradients are for atoms at rest. Vzz is the tensor's principal value of largest size. A coupling is the size of eQVzz/h, for the isotope's tabulated quadrupole moment Q (Stone, IAEA, INDC(NDS)-0833, 2021). A site's number counts its element's sites in the structure's order.", "Spin–orbit coupling is left out, which can move the gradients at and beside Te. In our tests it moved some heavy elements' by next to nothing, and Bi's in Bi₂Se₃ by over half."], "caution": "Some of these results are doubtful; see the notes after them.", "values": {"sites": {"La1": {"Vzz_1e21_V_per_m2": 0.33, "asymmetry": 0.33, "isotope": "139La", "quadrupole_coupling_size_MHz": 1.65, "highest_NQR_line_MHz": 0.349}, "La2": {"Vzz_1e21_V_per_m2": 0.45, "asymmetry": 0.21, "isotope": "139La", "quadrupole_coupling_size_MHz": 2.24, "highest_NQR_line_MHz": 0.477}, "As": {"Vzz_1e21_V_per_m2": 0.97, "asymmetry": 0.1, "Vzz_axis": "at 57° to its shortest bond (to La)", "isotope": "75As", "quadrupole_coupling_size_MHz": 7.28, "highest_NQR_line_MHz": 3.65}, "P": {"Vzz_1e21_V_per_m2": 0.38, "asymmetry": 0.09}, "Te1": {"Vzz_1e21_V_per_m2": 0.85, "asymmetry": 0.8}, "Te2": {"Vzz_1e21_V_per_m2": 0.94, "asymmetry": 0.75}}}, "structure": {"cell": {"a": 7.619, "b": 4.395, "c": 7.829, "beta": 108.88}, "sites": [["La", "2m", 0.2644, 0, 0.7807], ["La", "2n", 0.2446, 0.5, 0.2218], ["As", "1a", 0, 0, 0], ["P", "1e", 0.5, 0.5, 0], ["Te", "1f", 0, 0.5, 0.5], ["Te", "1g", 0.5, 0, 0.5]], "relaxed_in": "r²SCAN+rVV10", "starting_structure": "a calculated one from the Alexandria database"}, "ground_state": {"method": "r²SCAN+rVV10", "program": "dft", "energy_above_hull_meV_per_atom": 0, "magnetic_order": "none"}, "notes_on_the_results": {"notes": ["By Löwdin's projections, As's p orbital along the axis of Vzz holds 1.32 electrons, and the two across it 1.31 each on average. These counts move charge from anions to cations, so they compare only between sites with like neighbours, and to about 0.03 electron. In our tests an imbalance of under 0.2 electron followed the gradient poorly.", "At La1, La2, P, Te1 and Te2, a coarser mesh of k-points may change the gradient by up to a quarter, or by 0.04 × 10²¹ V/m² where it is small.", "Where the asymmetry is near 1, Vzz's sign and axis say little."]}, "run_times": {"this_property": ["r²SCAN+rVV10 single point with electric field gradients, 2 runs (8 atoms): 25 s (770 k-points) and 37 s (1,620 k-points) on 16 vCPUs (AMD EPYC).", "r²SCAN+rVV10 single point (8 atoms, 384 k-points): 19 s on 16 vCPUs (AMD EPYC).", "Together these used 22 vCPU-minutes."]}}